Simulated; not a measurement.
{"molecule": "RuBr4", "what": "How ruthenium tetrabromide ionises, takes up an electron and breaks into ions, in the gas", "formula": "Br4Ru", "about": "Each species is calculated as one molecule in vacuum, in its lowest form found. Molecules are chosen to fill series, and some have never been made.", "series": ["The ions of MBr4, in the gas", "The ions of RuX4, in the gas", "The ions of RuCl₄₋ₙBrₙ, in the gas", "The ions of RuBrₙ, in the gas", "Ions by the loss of Br from MBr4, in the gas", "Ions by the loss of X from RuX4, in the gas", "Ions by the loss of Br from RuCl₄₋ₙBrₙ, in the gas", "Ions by the loss of Br from RuBrₙ, in the gas"], "method": {"program": "PySCF 2.15.1, with density fitting. Our own code converges most of its orbitals, by direct minimisation, moves the atoms, and does some of its sums in a faster order.", "structures": "Relaxed in ωB97X-D3(BJ) and def2-TZVP (def2-SVP on C and H past 12 atoms), with core potentials beyond Kr, and with diffuse s and p functions for an anion. Differences of its forces gave the harmonic vibrations. Hirshfeld's charges and spins rest on spherical, spin-restricted Hartree–Fock atoms in their ground configurations, with fractional fillings.", "search": "A neutral's shapes, conformers and spins were searched with the learned potential OrbMol-v2, and then with DFT. Each ion was relaxed in its likely spins, first in def2-SVP, from the neutral's structure, from forms that the potential proposed and, with up to 8 atoms, from stretched and bent ones. It's the lowest form that any start reached, even if its bonds changed. Other isomers weren't searched for, and may lie lower.", "energies": "Differences of single points on those structures, with all electrons and scalar relativity (X2C), in x2c-TZVPPall with diffuse s, p and d functions (on H, x2c-TZVPall with a diffuse s). Each electronic state is the lowest found in ωB97X-D3(BJ), and the other methods start from it. Open shells are unrestricted, and so is a singlet where that was found to lower it. The main method is ωB97M-V, whose VV10 term is added after convergence, and B2GP-PLYP is a double hybrid. Each species has the spin that is lowest in ωB97M-V, unless all three other functionals put another lower. PBE0, and r²SCAN more so, tend to spread a hole or an extra electron too widely, which makes such ions too stable. An anion counts only if it holds its electron, in ωB97M-V and at its own structure, since the energy of one that doesn't depends on the basis.", "CCSD(T)": "On BHandHLYP's determinant of the same state, in x2c-QZVPPall with diffuse s to f functions (on H, x2c-TZVPPall with diffuse s and p). The empty orbitals are cut to the natural ones with fillings over about 10⁻⁴, and MP2 adds the rest. The valence is correlated, with the outer core of groups 1 to 12 and the filled d shell of groups 13 and 14. It isn't extrapolated to a complete basis.", "shared_terms": "Every method's value includes the same spin–orbit shift, from two-component X2C with Boettger's screening, in a split-valence basis, with 30% exact and 70% non-collinear Slater exchange, whose spin part is scaled where a transition metal's spin would otherwise change. In tests that scaling itself lowered a state by up to 0.14 eV (2% of an ionisation energy), and which states had it isn't recorded. The shift can also miss much of a degenerate level's lowering, which matters most in small radicals of heavy metals. Adiabatic values and thresholds are for 0 K, with the same unscaled zero-point energies. Vertical ones have none. An affinity is positive where the anion lies below the neutral.", "neutrals_whose_search_was_refined_in_PBE0-D3(BJ)_in_dft": ["RuBr4", "RuBr3"]}, "checks_against_measurements": ["On 24 measured vertical ionisation energies of transition metals' compounds (d⁰ and d¹⁰ halides and oxides, metallocenes and two carbonyls), ωB97M-V is off by a mean of 0.22 eV (2.3%), which passes the limit of 5% that was set beforehand, as do its trends. It had no case like this one, so this counts as unchecked.", "On 23 measured adiabatic ionisation energies of transition metals' compounds (small oxides, carbonyls, Cp compounds and three monofluorides), ωB97M-V is off by a mean of 0.22 eV (2.9%), which passes the limit of 5% that was set beforehand, as do its trends. It had no case like this one, so this counts as unchecked.", "On 36 measured adiabatic electron affinities of transition metals' compounds (mostly oxides and carbonyls, with only two halides), ωB97M-V is off by a mean of 0.20 eV (9.8%), which passes the limit of 12% that was set beforehand, as do its trends. It had no case like this one, so this counts as unchecked.", "On 14 measured vertical detachment energies (two thirds of them of metal halides' closed-shell anions), ωB97M-V is off by a mean of 0.13 eV (2.7%), but that is too few to judge. It gave no value for 1 more. Its mean signed error is -2.0%, and its largest is 0.22 eV. Its differences between related molecules are 17% off, and 5 of the 5 that are clearly not zero have the right sign. The other methods' mean errors are PBE0-D3(BJ) 11.1% on 14, r²SCAN-D4 15.0% on 14, B2GP-PLYP-D3(BJ) 5.4% on 14, CCSD(T) 1.2% on 14.", "On 16 measured thresholds of dissociative ionisation (of halomethanes, three hydrides and three carbonyls), ωB97M-V is off by a mean of 0.25 eV (2.1%), which passes the limit of 3% that was set beforehand, as do its trends. It had no case like this one, so this counts as unchecked.", "Vertical affinities and the other thresholds have no check of their own."], "check_of_the_search": "120 of these molecules, of up to 25 atoms, were drawn at random and calculated again from other starts, with twice the search. Of 63 main-group ones, 59 kept their ionisation energies and adiabatic affinity within 0.05 eV (about 0.5% of an ionisation energy), and in 1 a value changed by over 0.2 eV or only one search found the ion. Of 57 with a transition metal, 54 kept their ionisation energies and adiabatic affinity within 0.05 eV (about 0.5% of an ionisation energy), and in none a value changed by over 0.2 eV or only one search found the ion.", "check_in_a_second_code": "Psi4 1.11 repeated ωB97M-V's single points for 56 small molecules drawn at random, from its own first guess and with no search for the electronic state. Of 99 adiabatic ionisation energies and affinities, 88 agree within 0.02 eV (about 0.2% of an ionisation energy, or 1% of an affinity), and 9 differ by over 0.1 eV. In 8 of those Psi4's total energies are the higher, as they would be if it stopped in a higher state. The median difference is 0.3 meV. ", "doubts": ["Some of these results are doubtful; see the notes after them."], "ionisation": {"vertical_ionisation_energy": {"eV": {"ωB97M-V": 9.3, "PBE0-D3(BJ)": 8.91, "r²SCAN-D4": 8.6, "B2GP-PLYP-D3(BJ)": 8.67, "CCSD(T)": 8.97}, "agreement": "They agree on its sign, and span 0.70 eV (8% of ωB97M-V's).", "of_which_eV": {"spin–orbit": -0.01}}, "adiabatic_ionisation_energy": {"eV": {"ωB97M-V": 9.27, "PBE0-D3(BJ)": 8.9, "r²SCAN-D4": 8.64, "B2GP-PLYP-D3(BJ)": 8.69, "CCSD(T)": 9.01}, "agreement": "They agree on its sign, and span 0.63 eV (7% of ωB97M-V's).", "of_which_eV": {"zero-point": 0.01, "spin–orbit": 0.0}}, "the_ion's_relaxation_from_the_neutral's_structure_in_ωB97M-V_eV": -0.04, "the_orbital_that_is_emptied_in_ωB97M-V": {"percent_on": {"Ru 4d": 54, "Br 4p": 46}, "rms_radius_Å": 1.9, "without_that_electron_it_is_a": "doublet"}}, "attachment": {"vertical_electron_affinity": {"eV": {"ωB97M-V": 3.18, "PBE0-D3(BJ)": 2.98, "r²SCAN-D4": 2.77, "B2GP-PLYP-D3(BJ)": 2.66, "CCSD(T)": 2.96}, "agreement": "They agree on its sign, and span 0.52 eV (16% of ωB97M-V's).", "of_which_eV": {"spin–orbit": 0.04}}, "adiabatic_electron_affinity": {"eV": {"ωB97M-V": 4.07, "PBE0-D3(BJ)": 3.9, "r²SCAN-D4": 3.76, "B2GP-PLYP-D3(BJ)": 3.52, "CCSD(T)": 3.96}, "agreement": "They agree on its sign, and span 0.55 eV (14% of ωB97M-V's).", "of_which_eV": {"zero-point": 0.01, "spin–orbit": -0.01}}, "anion's_vertical_detachment_energy": {"eV": {"ωB97M-V": 4.7, "PBE0-D3(BJ)": 4.27, "r²SCAN-D4": 4.01, "B2GP-PLYP-D3(BJ)": 4.27, "CCSD(T)": 4.43}, "agreement": "They agree on its sign, and span 0.69 eV (15% of ωB97M-V's).", "of_which_eV": {"spin–orbit": -0.02}}, "the_ion's_relaxation_from_the_neutral's_structure_in_ωB97M-V_eV": -0.93, "the_extra_electron's_orbital_in_the_relaxed_anion_in_ωB97M-V": {"percent_on": {"Ru 4d": 79, "Br 4p": 13, "Ru 5s": 7}, "rms_radius_Å": 1.4, "without_that_electron_it_is_a": "quintet"}}, "breaking": {"a_threshold_is": "The least energy that an electron has to bring, for two parts at rest in their lowest forms. An ion can appear later than that, since no barrier or rate of breaking is calculated, and attachment happens only at the molecule's resonances, which aren't calculated either. A negative threshold means that the step gives out energy. To break a bond into neutrals or an ion pair, an electron usually has to excite the molecule first, which can take several eV more than the energy given. Only the breaks that are listed were calculated, and another, such as one within a ligand or the loss of H2 or HX, may need less.", "breaks": [{"parts": [{"species": "RuBr3", "name": "ruthenium tribromide", "spins": {"RuBr3": "quartet", "RuBr3⁺": "triplet", "RuBr3⁻": "quintet"}, "in_ωB97M-V_eV": {"adiabatic ionisation energy": 9.3, "adiabatic electron affinity": 3.95}}, {"species": "Br", "name": "bromine atom", "spins": {"Br": "doublet", "Br⁺": "triplet", "Br⁻": "singlet"}, "in_ωB97M-V_eV": {"adiabatic ionisation energy": 11.71, "adiabatic electron affinity": 3.23}}], "thresholds": [{"bond dissociation energy at 0 K": "RuBr4 → RuBr3 + Br", "eV": {"ωB97M-V": 1.88, "PBE0-D3(BJ)": 2.06, "r²SCAN-D4": 2.23, "B2GP-PLYP-D3(BJ)": 2.43, "CCSD(T)": 2.03}, "agreement": "They agree on its sign, and span 0.55 eV (29% of ωB97M-V's).", "of_which_eV": {"zero-point": -0.03, "spin–orbit": -0.15}}, {"dissociative ionisation": "e⁻ + RuBr4 → RuBr3⁺ + Br + 2 e⁻", "eV": {"ωB97M-V": 11.18, "PBE0-D3(BJ)": 11.12, "r²SCAN-D4": 11.09, "B2GP-PLYP-D3(BJ)": 11.26, "CCSD(T)": 11.13}, "agreement": "They agree on its sign, and span 0.17 eV (2% of ωB97M-V's).", "of_which_eV": {"zero-point": -0.02, "spin–orbit": -0.17}, "dissociation_energy_of_RuBr4⁺_into_these_in_ωB97M-V_eV": 1.9}, {"dissociative ionisation": "e⁻ + RuBr4 → RuBr3 + Br⁺ + 2 e⁻", "eV": {"ωB97M-V": 13.59, "PBE0-D3(BJ)": 13.81, "r²SCAN-D4": 14.05, "B2GP-PLYP-D3(BJ)": 14.1, "CCSD(T)": 13.71}, "agreement": "They agree on its sign, and span 0.51 eV (4% of ωB97M-V's).", "of_which_eV": {"zero-point": -0.03, "spin–orbit": -0.2}, "dissociation_energy_of_RuBr4⁺_into_these_in_ωB97M-V_eV": 4.32}, {"dissociative attachment": "e⁻ + RuBr4 → RuBr3⁻ + Br", "eV": {"ωB97M-V": -2.07, "PBE0-D3(BJ)": -1.6, "r²SCAN-D4": -1.21, "B2GP-PLYP-D3(BJ)": -1.23, "CCSD(T)": -1.82}, "agreement": "They agree on its sign, and span 0.86 eV (42% of ωB97M-V's).", "of_which_eV": {"zero-point": -0.05, "spin–orbit": -0.13}, "dissociation_energy_of_RuBr4⁻_into_these_in_ωB97M-V_eV": 1.99}, {"dissociative attachment": "e⁻ + RuBr4 → RuBr3 + Br⁻", "eV": {"ωB97M-V": -1.35, "PBE0-D3(BJ)": -1.21, "r²SCAN-D4": -1.09, "B2GP-PLYP-D3(BJ)": -0.8, "CCSD(T)": -1.23}, "agreement": "They agree on its sign, and span 0.55 eV (41% of ωB97M-V's).", "of_which_eV": {"zero-point": -0.03, "spin–orbit": 0.0}, "dissociation_energy_of_RuBr4⁻_into_these_in_ωB97M-V_eV": 2.72}, {"ion pair": "e⁻ + RuBr4 → RuBr3⁺ + Br⁻ + e⁻", "eV": {"ωB97M-V": 7.95, "PBE0-D3(BJ)": 7.86, "r²SCAN-D4": 7.76, "B2GP-PLYP-D3(BJ)": 8.03, "CCSD(T)": 7.87}, "agreement": "They agree on its sign, and span 0.27 eV (3% of ωB97M-V's).", "of_which_eV": {"zero-point": -0.02, "spin–orbit": -0.02}}]}], "notes": ["In ωB97M-V the lowest dissociative ionisation here is e⁻ + RuBr4 → RuBr3⁺ + Br + 2 e⁻, at 11.18 eV. It's the lowest in the other methods too.", "In ωB97M-V the lowest dissociative attachment here is e⁻ + RuBr4 → RuBr3⁻ + Br, at -2.07 eV. It's the lowest in the other methods too."]}, "structures": [{"species": "RuBr4", "spin": "singlet", "spins_relaxed": ["singlet", "triplet", "quintet"], "electronic_energies_of_other_low_spins_over_this_one_eV": {"triplet": {"ωB97M-V": 0.32, "PBE0-D3(BJ)": 0.22, "r²SCAN-D4": 0.21, "B2GP-PLYP-D3(BJ)": 0.41}, "quintet": {"ωB97M-V": 0.33, "PBE0-D3(BJ)": 0.11, "r²SCAN-D4": 0.02, "B2GP-PLYP-D3(BJ)": 0.4}}, "in_ωB97X-D3(BJ)": {"parts": [{"part": "Ru", "count": 1, "Hirshfeld_charge_e": 0.38}, {"part": "Br", "count": 4, "distances_Å": {"Ru–Br": 2.294}, "Hirshfeld_charge_e": -0.1}], "angles_degrees": {"Br–Ru–Br": [109]}, "zero_point_energy_eV": 0.099, "harmonic_wavenumbers_cm⁻¹": "63 63 64 65 66 260 340 340 341", "atoms_Å": "Ru 0.000 0.000 0.000; Br -0.552 1.726 -1.406; Br -1.045 0.294 2.021; Br 2.273 -0.035 0.312; Br -0.675 -1.987 -0.926"}}, {"species": "RuBr4⁺", "spin": "doublet", "⟨S²⟩_in_ωB97M-V": 0.76, "spins_relaxed": ["doublet", "quartet"], "electronic_energies_of_other_low_spins_over_this_one_eV": {"quartet": {"ωB97M-V": 0.33, "PBE0-D3(BJ)": 0.22, "r²SCAN-D4": 0.18, "B2GP-PLYP-D3(BJ)": 0.43}}, "starts_relaxed": {"by the learned potential": 40, "by DFT": 17}, "in_ωB97X-D3(BJ)": {"parts": [{"part": "Ru", "count": 1, "Hirshfeld_charge_e": 0.49, "Hirshfeld_spin": 0.59}, {"part": "Br", "count": 4, "distances_Å": {"Ru–Br": 2.25}, "Hirshfeld_charge_e": 0.13, "Hirshfeld_spin": 0.1}], "angles_degrees": {"Br–Ru–Br": [108, 110]}, "zero_point_energy_eV": 0.107, "harmonic_wavenumbers_cm⁻¹": "59 61 62 81 86 283 358 358 383", "atoms_Å": "Ru 0.000 0.000 0.000; Br -0.542 1.669 -1.407; Br -1.004 0.306 1.990; Br 2.224 -0.039 0.334; Br -0.676 -1.940 -0.916"}}, {"species": "RuBr4⁻", "spin": "quartet", "⟨S²⟩_in_ωB97M-V": 3.77, "spins_relaxed": ["doublet", "quartet", "sextet"], "electronic_energies_of_other_low_spins_over_this_one_eV": {"sextet": {"ωB97M-V": 0.06, "PBE0-D3(BJ)": -0.01, "r²SCAN-D4": -0.05, "B2GP-PLYP-D3(BJ)": 0.01}, "doublet": {"ωB97M-V": 0.24, "PBE0-D3(BJ)": 0.36, "r²SCAN-D4": 0.44, "B2GP-PLYP-D3(BJ)": 0.24}}, "starts_relaxed": {"by the learned potential": 60, "by DFT": 24}, "in_ωB97X-D3(BJ)": {"parts": [{"part": "Ru", "count": 1, "Hirshfeld_charge_e": 0.3, "Hirshfeld_spin": 2.43}, {"part": "Br", "count": 4, "distances_Å": {"Ru–Br": 2.417}, "Hirshfeld_charge_e": -0.33, "Hirshfeld_spin": 0.14}], "angles_degrees": {"Br–Ru–Br": [92, 160, 161]}, "zero_point_energy_eV": 0.086, "harmonic_wavenumbers_cm⁻¹": "23 96 97 98 106 188 217 282 282", "atoms_Å": "Ru 0.000 0.000 0.000; Br 0.076 1.245 -2.070; Br -0.573 -0.610 2.267; Br 2.119 0.920 0.710; Br -1.627 -1.544 -0.898"}}], "notes_on_the_results": {"doubts": ["CCSD(T) is unsure, since its triples move it by 0.88 eV for e⁻ + RuBr4 → RuBr3⁻ + Br.", "The methods disagree on the spin of RuBr4⁻: the sextet is lower in r²SCAN-D4, by up to 0.05 eV. The relaxed RuBr4⁻ is taken as the quartet in every method.", "The methods disagree on the spin of RuBr3⁺: the quintet is lower in PBE0-D3(BJ), by up to 0.02 eV. The relaxed RuBr3⁺ is taken as the triplet in every method.", "In the reference determinant of CCSD(T), RuBr4⁻ at the neutral's structure is a mixture of spins (⟨S²⟩ is 0.91, against 0.75 for a pure doublet), which makes CCSD(T) and B2GP-PLYP-D3(BJ) less sure."]}, "run_times": ["ωB97X-D3(BJ) relaxations of a neutral species, with its vibrations, and its single points in four functionals and with spin–orbit coupling, and its ions at that structure, its Hartree–Fock orbitals and its dipole in small fields, in PySCF, 2 runs (4 to 5 atoms): 1,059 to 2,089 s each on 8 vCPUs (AMD EPYC).", "CCSD(T) in a quadruple-zeta basis, in PySCF, 12 runs (4 to 5 atoms): 491 to 9,850 s each on 16 vCPUs (AMD EPYC, Intel Xeon).", "search over the ions' shapes, conformers and spins, with the learned potential OrbMol-v2, 2 runs (4 to 5 atoms): 31 to 37 s each on 4 vCPUs (AMD EPYC).", "ωB97X-D3(BJ) relaxations of a cation, with its vibrations, and its single points in four functionals and with spin–orbit coupling, in PySCF, 2 runs (4 to 5 atoms): 2,056 to 3,126 s each on 8 vCPUs (AMD EPYC).", "ωB97X-D3(BJ) relaxations of an anion, with its vibrations, and its single points in four functionals and with spin–orbit coupling, in PySCF, 2 runs (4 to 5 atoms): 1,768 to 4,565 s each on 8 vCPUs (AMD EPYC).", "ωB97X-D3(BJ) relaxations of a neutral species, with its vibrations, and its single points in four functionals and with spin–orbit coupling, and its ions at that structure, its Hartree–Fock orbitals and its dipole in small fields, in PySCF (1 atoms): 18 s on 4 vCPUs (AMD EPYC).", "CCSD(T) in a quadruple-zeta basis, in PySCF, 3 runs (1 atoms): 13 to 16 s each on 4 vCPUs (AMD EPYC).", "ωB97X-D3(BJ) relaxations of a cation, with its vibrations, and its single points in four functionals and with spin–orbit coupling, in PySCF (1 atoms): 17 s on 4 vCPUs (AMD EPYC).", "ωB97X-D3(BJ) relaxations of an anion, with its vibrations, and its single points in four functionals and with spin–orbit coupling, in PySCF (1 atoms): 22 s on 4 vCPUs (AMD EPYC)."]}